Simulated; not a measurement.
{"formula": "NiSiF6·6H2O", "space_group": "R-3", "property": "Bader charges", "method": {"name": "r²SCAN+U+rVV10 (U = 2.4 eV on Ni), with Bader's analysis of the density", "program": "our DFT code", "known_error": "In our tests on over 100 crystals, our DFT code's and VASP's mean charges of an element differed by 0.01 e in the median, and by about 0.3 e at most, in perchlorates, where our DFT code's match a calculation with all the electrons."}, "notes": ["A Bader charge is not an oxidation state: in a salt it's usually smaller, and in an alloy it also counts how the atoms share the space.", "Our own script averages the atoms' charges, and gives any maximum of the density on a bond between two like atoms of a non-metal or metalloid to those atoms.", "The remaining notes are on the crystal's structure and ground state.", "In our tests on oxides of divalent Mn or Ni, the gap in r²SCAN with a U was mostly too narrow, by up to 1.8 eV.", "r²SCAN+U+rVV10 can choose the wrong magnetic order, or give one to a crystal that really has none."], "caution": "The crystal's structure or ground state is in some doubt; see the notes after the results.", "values": {"mean_charges_e": {"Ni": 1.43, "H": 0.64, "Si": 3.41, "O": -1.22, "F": -0.86}, "mean_basin_volumes_Å3": {"Ni": 8.8, "H": 1.9, "Si": 2.3, "O": 16.8, "F": 14.3}}, "structure": {"cell": {"a": 9.08, "c": 9.293}, "sites": [["Ni", "3a", 0, 0, 0], ["H", "18f", 0.0339, 0.1926, 0.7771], ["H", "18f", 0.0373, 0.5579, 0.7891], ["Si", "3b", 0, 0, 0.5], ["O", "18f", 0.0028, 0.8148, 0.1237], ["F", "18f", 0.1211, 0.1714, 0.6051]], "relaxed_in": "r²SCAN+U+rVV10 (U = 2.4 eV on Ni)", "starting_structure": "a calculated one from the Alexandria database"}, "ground_state": {"method": "r²SCAN+U+rVV10", "program": "our DFT code", "energy_above_hull_meV_per_atom": 0, "magnetic_order": "ferromagnetic", "kind_of_order_is_decided_in_this_method": false}, "notes_on_the_results": {"notes": ["The remaining notes are on the crystal's structure and ground state.", "The crystal's relaxation moved far from the starting structure.", "The magnetic order is undecided, since the lowest states are too close to rank with confidence."]}, "run_times": {"this_property": ["Our DFT code, r²SCAN+U+rVV10 single point with Bader charges (26 atoms, 160 k-points, spin-polarised): 41 s on 16 vCPUs (Intel Xeon)."]}}